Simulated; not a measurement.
{"material": "AlN with Sr on 12.5% of the cation sites and Hf on 12.5% of the cation sites, stress-free", "series": ["AlN with 6 X on cation sites and 6 Hf on cation sites, in a cell of 48 formula units, stress-free: the element X changes", "AlN with 6 Sr on cation sites and 6 X on cation sites, in a cell of 48 formula units, stress-free: the element X changes", "AlN with n Sr on cation sites and n Hf on cation sites, in a cell of 48 formula units, stress-free: the number n changes"], "method": "Plane-wave PAW DFT in our DFT code, with static nuclei, in a neutral periodic cell of 48 formula units, Al36Sr6Hf6N48. Structures were searched with the learned potential PET-MAD, which also proposed the steps, and relaxed on r²SCAN+rVV10's forces at the k-point (¼, ¼, ¼). Values in r²SCAN, PBEsol and LDA are each relaxed again in that functional, on its own lattice, and HSE06's are single points on the r²SCAN+rVV10 structures. Energies, gaps and charges are taken on four k-points that include Γ, after a search for lower electronic states, which also tries spin in the main method, and in the others if the gap is narrow. A gap is between the last filled and the first empty level there, a defect's included. The smooth cutoff is centred at 570 eV, or 510 eV in HSE06. The cell's size and c/a are free, and it keeps its hexagonal shape. The cations are in one fixed quasi-random arrangement. Coordinations are Hoppe's effective ones, with their weighted bond lengths. The dopants' and vacancies' sites aren't searched again in the reversed state, so it can differ in energy. Uniform reversal is a climbing elastic band on which the columns of atoms along c are held in step. The atoms are otherwise free. A barrier is its top over the starting state. That top wasn't tested for a second unstable direction, so a lower way may lie beside it. The polarisation is half the charge that a reversal moves along c, by Berry phases. Those phases, and the images' and the reversed state's energies, are at (¼, ¼, ¼). The steepest slope is the field along c at which the band's own path would run downhill throughout. Nothing is relaxed in a field, so it only estimates the intrinsic coercive field. Real films switch by nuclei and moving walls, at lower fields. The free path holds no atoms, and its barrier depends on the cell's size. It was searched with PET-MAD, on which its way between the saddles rests. The other methods have only the saddle that is highest in the main one.", "known_errors": ["The checks against measurements give mean differences, for r²SCAN+rVV10 unless another method is named. Our marks were set beforehand. A value's is in brackets, and changes between compositions or stresses have to be within 50% of their size, with 80% going the right way.", "The polarisation, against the remanent one of AlScN, AlBN, AlYN, AlGdN, GaScN and ZnMgO films: 7% off on 15 values (mark 10%); the changes are 37% off; 6 of 6 go the right way. This met our marks.", "The steepest slope of a uniform reversal's energy against its polarisation, in stress-free cells, against alloy films' coercive fields: 4.0 times as large on 9 values (mark 50%). This missed our marks. In clamped AlScN it's 6 times. Films switch by nuclei and moving walls.", "That slope's relative changes, against those of coercive fields: the changes are 39% off; 12 of 14 go the right way. This met our marks.", "Barriers have no measured values. Other dopants weren't checked, nor the effects of vacancies.", "VASP's r²SCAN+rVV10 differs by 1% on 6 barriers (of 228 meV per formula unit on average).", "In undoped crystals, on 24 barriers (of 409 meV per formula unit on average), the differences from the RPA are 3% for r²SCAN+rVV10, 4% for r²SCAN, 8% for PBEsol, 4% for LDA and 2% for HSE06.", "The free path is searched twice, the second time harder, and the lower sound one is kept. ", "Our DFT code warns that the Berry phases' mesh is coarse, but 2×2×4 k-points changed 7 polarisations by 0.2% at most.", "Another quasi-random arrangement of the dopants changed 12 uniform barriers by 4% on average, and 19 meV per formula unit at most."], "doubts": ["Some of these results are doubtful; see the notes after them."], "starting_state": {"r²SCAN+rVV10": {"a_A": 3.272, "c_A": 5.161, "c_over_a": 1.578, "mean_u": 0.3859, "least_and_most_buckling_of_a_column_A": [0.18, 0.79], "volume_per_cation_site_A3": 23.92, "by_element": {"Al": {"coordination": 3.9, "bond_A": 1.909, "bader_charge_e": 2.48}, "Hf": {"coordination": 4.0, "bond_A": 2.056, "bader_charge_e": 2.31}, "Sr": {"coordination": 4.1, "bond_A": 2.395, "bader_charge_e": 1.41}, "N": {"coordination": 3.5, "bond_A": 1.929, "bader_charge_e": -2.33}}}, "gap_eV": {"r²SCAN+rVV10": 1.75, "HSE06": 2.54}}, "uniform_reversal": {"by the layered hexagonal structure": {"motion": "Each buckled layer flattens, and buckles the other way.", "barrier_meV_per_formula_unit": {"r²SCAN+rVV10": 237.5, "HSE06": 233.2}, "polarisation_uC_per_cm2": {"r²SCAN+rVV10": 118.2, "r²SCAN": 118.0, "PBEsol": 117.2, "LDA": 118.9}, "steepest_slope_as_a_field_there_and_back_MV_per_cm": {"r²SCAN+rVV10": [29.4, 26.6]}, "reversed_state's_energy_meV_per_formula_unit": {"r²SCAN+rVV10": -15.2, "r²SCAN": -13.9, "PBEsol": -13.6, "LDA": -14.8}, "no_field": "In r²SCAN, PBEsol and LDA the band takes another way, or is too irregular for one.", "r²SCAN+rVV10": {"anions'_mean_travel_against_the_cations_A": 1.172, "effective_charge_of_an_anion_over_that_travel_e": -3.01, "images": {"charge_switched_uC_per_cm2": [0.0, 5.4, 14.1, 28.0, 48.6, 76.2, 107.7, 150.6, 183.1, 205.3, 220.0, 230.1, 236.3], "energy_meV_per_formula_unit": [0.0, 13.1, 50.9, 108.9, 173.2, 221.3, 237.5, 212.2, 154.0, 89.6, 32.8, -4.1, -15.2], "largest_force_left_eV_per_A": 0.06}}, "top": {"r²SCAN+rVV10": {"a_A": 3.467, "c_A": 4.399, "c_over_a": 1.269, "mean_u": 0.491, "least_and_most_buckling_of_a_column_A": [0.01, 0.06], "volume_per_cation_site_A3": 22.89, "by_element": {"Al": {"coordination": 4.1, "bond_A": 1.956, "bader_charge_e": 2.5}, "Hf": {"coordination": 4.6, "bond_A": 2.097, "bader_charge_e": 2.35}, "Sr": {"coordination": 4.7, "bond_A": 2.371, "bader_charge_e": 1.38}, "N": {"coordination": 3.8, "bond_A": 1.982, "bader_charge_e": -2.34}}}, "gap_eV": {"r²SCAN+rVV10": 1.98, "HSE06": 2.78}}}}, "lowest_free_path_found": {"search": "PET-MAD relaxed 10 paths, towards 1 reversed state. The one that was kept, by its r²SCAN+rVV10 top, began as the route by the layered hexagonal structure, taken by single columns. It has 18 high summits in PET-MAD, of which r²SCAN+rVV10 refined 1.", "barrier_meV_per_formula_unit": {"r²SCAN+rVV10": 45.3, "r²SCAN": 41.2, "PBEsol": 48.8, "LDA": 51.2, "HSE06": 40.2}, "r²SCAN+rVV10": {"barrier_eV_per_cell": 2.17, "barrier_over_the_lowest_uniform_one": 0.19, "columns_at_the_top": {"under a fifth of the way": 13, "on their way": 2, "over four fifths of the way": 9}}, "top": {"r²SCAN+rVV10": {"a_A": 3.257, "c_A": 5.312, "c_over_a": 1.631, "mean_u": 0.4802, "least_and_most_buckling_of_a_column_A": [-0.82, 0.89], "volume_per_cation_site_A3": 24.4, "by_element": {"Al": {"coordination": 3.8, "bond_A": 1.9, "bader_charge_e": 2.48}, "Hf": {"coordination": 4.1, "bond_A": 2.073, "bader_charge_e": 2.34}, "Sr": {"coordination": 4.5, "bond_A": 2.442, "bader_charge_e": 1.43}, "N": {"coordination": 3.4, "bond_A": 1.922, "bader_charge_e": -2.33}}}, "gap_eV": {"r²SCAN+rVV10": 2.06, "HSE06": 2.81}}}, "changes": {"from": "AlN, stress-free", "the barrier to uniform reversal by the layered hexagonal structure, in meV per formula unit": {"r²SCAN+rVV10": 11.3, "HSE06": 9.6, "methods_agree_on_the_sign": "yes among these, but there is no value in r²SCAN, PBEsol and LDA"}, "the barrier on the lowest free path found, in meV per formula unit": {"r²SCAN+rVV10": -49.7, "r²SCAN": -50.2, "PBEsol": -43.7, "LDA": -44.8, "HSE06": -51.8, "methods_agree_on_the_sign": "yes"}, "the polarisation that reverses by the layered hexagonal structure, in μC/cm²": {"r²SCAN+rVV10": -16.8, "r²SCAN": -16.7, "PBEsol": -16.6, "LDA": -17.1, "methods_agree_on_the_sign": "yes"}}, "r²SCAN+rVV10_structure_at_the_top_by_the_layered_hexagonal_structure": {"cell_A": [[10.4, 0.0, 0.0], [0.0, 12.009, 0.0], [0.0, 0.0, 8.797]], "fractional_positions": {"Al": "0.0004 0.0030 0.9702; 0.1421 0.2597 0.9862; 0.9911 0.1613 0.2264; 0.1517 0.4182 0.2097; 0.9988 0.0008 0.4751; 0.1413 0.2606 0.4620; 0.9878 0.1676 0.7190; 0.1421 0.4172 0.7370; 0.9940 0.5056 0.9693; 0.9964 0.6706 0.2269; 0.1638 0.9228 0.2410; 0.9906 0.5058 0.4787; 0.1407 0.7497 0.4784; 0.9874 0.6634 0.7201; 0.1583 0.9082 0.7045; 0.3142 0.1872 0.2258; 0.5054 0.4198 0.2295; 0.5029 0.2561 0.4639; 0.3235 0.4948 0.9711; 0.5095 0.7320 0.9738; 0.5093 0.9096 0.2270; 0.5511 0.7569 0.4818; 0.5183 0.8988 0.7279; 0.8374 0.2510 0.9609; 0.6742 0.1649 0.2447; 0.6828 0.9947 0.4714; 0.8338 0.2473 0.4834; 0.6687 0.1627 0.7022; 0.8434 0.4137 0.7231; 0.6796 0.5011 0.9620; 0.8402 0.7547 0.9635; 0.8466 0.9209 0.2285; 0.6808 0.5001 0.4865; 0.8435 0.7552 0.4814; 0.6940 0.6657 0.7227; 0.8455 0.9170 0.7168", "Hf": "0.1534 0.7568 0.9652; 0.5030 0.2606 0.9877; 0.3270 0.6630 0.2322; 0.3107 0.4783 0.4777; 0.8393 0.4093 0.2223; 0.6814 0.6659 0.2204", "Sr": "0.3444 0.0057 0.9664; 0.3547 0.0137 0.4836; 0.3027 0.1621 0.7240; 0.5088 0.4184 0.7229; 0.3378 0.6856 0.7089; 0.6777 0.0047 0.9745", "N": "0.0024 0.0039 0.2241; 0.1349 0.2587 0.2167; 0.9925 0.1642 0.4678; 0.1321 0.4157 0.4580; 0.0048 0.0078 0.7119; 0.1186 0.2690 0.7213; 0.9897 0.1647 0.9693; 0.1507 0.4249 0.9816; 0.9994 0.5115 0.2173; 0.1530 0.7554 0.2165; 0.9890 0.6635 0.4640; 0.1433 0.9060 0.4674; 0.9930 0.5055 0.7204; 0.1257 0.7556 0.7161; 0.9850 0.6608 0.9719; 0.1454 0.9187 0.9671; 0.3286 0.9977 0.2259; 0.5132 0.2518 0.2306; 0.3195 0.2233 0.4394; 0.5188 0.4232 0.4480; 0.3401 0.9211 0.7172; 0.5109 0.2267 0.7119; 0.3128 0.2087 0.0006; 0.5055 0.4341 0.9940; 0.3258 0.4840 0.2175; 0.5051 0.7378 0.2459; 0.2817 0.6456 0.4561; 0.5393 0.9029 0.4464; 0.2994 0.4827 0.7220; 0.5497 0.7484 0.7003; 0.3400 0.6578 0.9833; 0.5133 0.8779 0.9959; 0.6861 0.0046 0.2419; 0.8340 0.2406 0.2246; 0.6712 0.1694 0.4689; 0.8360 0.4147 0.4725; 0.6765 0.9973 0.6944; 0.8291 0.2512 0.7112; 0.6776 0.1967 0.9672; 0.8418 0.4140 0.9663; 0.6716 0.4953 0.2132; 0.8459 0.7607 0.2189; 0.6940 0.6592 0.4684; 0.8454 0.9129 0.4756; 0.7050 0.5123 0.7241; 0.8401 0.7528 0.7177; 0.6785 0.6622 0.9713; 0.8646 0.9043 0.9601"}}, "notes_on_the_results": {"doubts": ["In r²SCAN the band by the layered hexagonal structure settled on another way than in r²SCAN+rVV10, so its top (217.5 meV per formula unit) isn't counted as this route's barrier.", "In PBEsol the band by the layered hexagonal structure settled on another way than in r²SCAN+rVV10, so its top (167.8 meV per formula unit) isn't counted as this route's barrier.", "In LDA the band by the layered hexagonal structure settled on another way than in r²SCAN+rVV10, so its top (167.0 meV per formula unit) isn't counted as this route's barrier."]}, "run_times": ["one route's r²SCAN+rVV10 relaxations and elastic bands in our DFT code, with starts and steps from PET-MAD (96 atoms): 890 s on 8 vCPUs (AMD EPYC 9755).", "a search for paths with PET-MAD, and its r²SCAN+rVV10 saddles in our DFT code, 2 runs (96 atoms): 3,136 to 5,749 s each on 16 vCPUs (AMD EPYC 9755, Intel Xeon 6975P-C).", "r²SCAN+rVV10 single points in our DFT code, with a search for lower electronic states and Bader charges (96 atoms): 780 s on 8 vCPUs (AMD EPYC 9755).", "the phases, bands and saddle relaxed again in r²SCAN, in our DFT code, with steps from PET-MAD (96 atoms): 2,120 s on 8 vCPUs (AMD EPYC 9755).", "r²SCAN single points in our DFT code, with a search for lower electronic states (96 atoms): 397 s on 8 vCPUs (AMD EPYC 9755).", "the phases, bands and saddle relaxed again in PBEsol, in our DFT code, with steps from PET-MAD (96 atoms): 1,301 s on 8 vCPUs (AMD EPYC 9755).", "PBEsol single points in our DFT code, with a search for lower electronic states (96 atoms): 120 s on 8 vCPUs (AMD EPYC 9755).", "the phases, bands and saddle relaxed again in LDA, in our DFT code, with steps from PET-MAD (96 atoms): 1,707 s on 8 vCPUs (AMD EPYC 9755).", "LDA single points in our DFT code, with a search for lower electronic states (96 atoms): 124 s on 8 vCPUs (AMD EPYC 9755).", "HSE06 single points in our DFT code, with a search for lower electronic states (96 atoms): 40 s on one H100.", "r²SCAN+rVV10 single points in our DFT code, with a search for lower electronic states and Berry phases (96 atoms): 544 s on 8 vCPUs (AMD EPYC 9755).", "r²SCAN single points in our DFT code, with a search for lower electronic states and Berry phases (96 atoms): 594 s on 8 vCPUs (AMD EPYC 9755).", "PBEsol single points in our DFT code, with a search for lower electronic states and Berry phases (96 atoms): 122 s on 8 vCPUs (AMD EPYC 9755).", "LDA single points in our DFT code, with a search for lower electronic states and Berry phases (96 atoms): 151 s on 8 vCPUs (AMD EPYC 9755)."]}